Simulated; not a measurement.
{"formula": "Mg4Pd5Bi", "space_group": "P4/mmm", "property": "relaxed structure and formation energy", "method": {"name": "r²SCAN", "program": "our DFT code", "known_error": "On alloys and other crystals with few anions or none in our tests, it missed measured formation enthalpies by 0.05 eV per atom and volumes by 1.5% on average. Its competing phases and elements may have used any of our builds. Put on one zero, their energies agreed within 0.13 meV per atom in nine of ten, but about one magnetic run in fifty ended in another state."}, "notes": ["A learned potential took the relaxation's first steps, and DFT finished it. No distortion of lower symmetry was looked for, except any that an order of spins or orbitals brings, so the crystal may be unstable against one.", "The values with spin–orbit coupling rest on a further run, with no atom moved. All the others leave it out. In our tests on six compounds, our DFT code and VASP differed by 0.01 eV per atom on average in the coupling's effect on the formation energy.", "The hull is built from a list of measured and predicted phases of these elements, in the same method. Most of those were relaxed by a learned potential and then loosely by DFT, which in a few left the potential's cell as it was.", "In our tests the cohesive energies of 22 transition metals missed by 0.4 eV per atom on average, and a compound carries its elements' errors in proportion.", "Without spin–orbit coupling, which lowers free atoms of Tl, Pb, Bi and Po, the cohesive energy is too high.", "The states at the Fermi level are averaged over about 0.1 eV.", "A label such as Mg1 counts that element's sites, in the structure's order.", "The formation energy is relative to hcp Mg, fcc Pd (ferromagnetic in r²SCAN, unlike the real metal; the moments lower that metal by about 10 meV per Pd atom) and rhombohedral Bi.", "Our list of phases has no other structure of this formula, so none was compared."], "values": {"formation_energy_eV_per_atom": -0.599, "energy_above_hull_meV_per_atom": 35, "cohesive_energy_eV_per_atom": 3.56, "band_gap_eV": 0.0, "states_at_fermi_level_per_eV_per_atom": 0.36, "unenhanced_sommerfeld_coefficient_mJ_per_K2_per_mol_of_atoms": 0.84, "density_g_per_cm3": 8.28, "volume_Å3_per_atom": 16.81, "magnetic_order": "none", "formation_energy_with_spin_orbit_eV_per_atom": -0.581, "band_gap_with_spin_orbit_eV": 0.0, "states_at_fermi_level_with_spin_orbit_per_eV_per_atom": 0.36, "dimensions_of_bonding": 3, "is_polar": false, "nearest_neighbours_Å": {"Mg–Pd": 2.71, "Pd–Bi": 3.04}, "neighbours": {"Mg1": "8 Pd at 2.74 Å and 6 Mg (1 at 3.04, 1 at 3.07 and 4 at 3.23 Å)", "Mg2": "8 Pd (4 at 2.71 and 4 at 2.76 Å) and 1 Mg at 3.07 Å", "Pd1": "8 Mg at 2.74 Å and 6 Pd (2 at 3.03 and 4 at 3.23 Å)", "Pd2": "8 Mg (4 at 2.74 and 4 at 2.76 Å) and 6 Pd (1 at 3.02, 1 at 3.03 and 4 at 3.23 Å)", "Pd3": "4 Mg at 2.71 Å, 5 Pd (1 at 3.02 and 4 at 3.23 Å) and 4 Bi at 3.04 Å", "Bi": "8 Pd at 3.04 Å and 4 Bi at 3.23 Å"}, "shortest_distances_of_other_pairs_Å": {"Mg–Bi": 3.47}, "lowest_mixture_of_other_formulas": [{"formula": "MgPd", "space_group": "Pm-3m", "share_of_atoms": 0.8, "formation_energy_eV_per_atom": -0.717, "structure_is_from": "the Materials Project"}, {"formula": "PdBi", "space_group": "P6_3/mmc", "share_of_atoms": 0.2, "formation_energy_eV_per_atom": -0.298, "structure_is_from": "the Materials Project"}], "energy_above_that_mixture_meV_per_atom": 35}, "structure": {"cell": {"a": 3.229, "c": 16.12}, "sites": [["Mg", "2g", 0, 0, 0.0943], ["Mg", "2g", 0, 0, 0.2846], ["Pd", "1c", 0.5, 0.5, 0], ["Pd", "2h", 0.5, 0.5, 0.1882], ["Pd", "2h", 0.5, 0.5, 0.3754], ["Bi", "1b", 0, 0, 0.5]], "relaxed_in": "r²SCAN", "before_relaxation": {"source": "a calculated one from the Alexandria database", "space_group": "P4/mmm", "cell": {"a": 3.265, "c": 16.195}, "sites": [["Mg", "2g", 0, 0, 0.0945], ["Mg", "2g", 0, 0, 0.2842], ["Pd", "1c", 0.5, 0.5, 0], ["Pd", "2h", 0.5, 0.5, 0.1881], ["Pd", "2h", 0.5, 0.5, 0.3752], ["Bi", "1b", 0, 0, 0.5]]}}, "notes_on_the_results": {"notes": ["The relaxed crystal is itself among the listed phases, one from Alexandria.", "No lower state came from starting with parallel spins."]}, "run_times": {"relaxation_and_ground_state": ["The learned potential PET-MAD, first guess at the structure, which DFT may not use (10 atoms): 11 s on 4 vCPUs (AMD EPYC).", "Our DFT code, r²SCAN single point, 5 runs (10 atoms): from 8 s (256 k-points, light settings) to 20 s (512 k-points) on 4 vCPUs (AMD EPYC), summing to 65 s.", "Our DFT code, r²SCAN relaxation (10 atoms, 256 k-points, 5 steps): 11 s on 16 vCPUs (AMD EPYC).", "Our DFT code, r²SCAN single point with band energies (10 atoms, 288 k-points, bands at 145 k-points): 9 s on 16 vCPUs (AMD EPYC).", "Our DFT code, r²SCAN single point with density of states (10 atoms, 162 k-points, 1,296-point k-mesh for the density of states): 19 s on 4 vCPUs (AMD EPYC).", "Our DFT code, r²SCAN+SOC single point with density of states (10 atoms, 162 k-points, 1,296-point k-mesh for the density of states): 31 s on 16 vCPUs (AMD EPYC).", "Together these used 20 vCPU-minutes."]}}